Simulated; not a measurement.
{"material": "amorphous Si₃₉Y₃₆Al₂₅ oxynitride with 20% N", "nominal_atomic_percent": {"Al": 9.84, "N": 12.13, "O": 48.52, "Si": 15.35, "Y": 14.17}, "how_its_cells_were_made": "The learned potential PET-MAD-S 1.6 cooled 6 melts of about 100 atoms (starting temperature 3900 to 4400 K) at 85 to 96 K/ps, with its pressure corrected to DFT's, to 45% of their starting temperature, and then to 300 K in a few ps. VASP, in r²SCAN+rVV10 without spin, then relaxed each glass's atoms and volume at 0 K. Springs kept the hot anions from pairing. So fast a quench leaves more disorder than a real glass has, and the composition may really crystallise or unmix.", "cells": 6, "density": {"method": "The volume that VASP's r²SCAN+rVV10 gave after the learned potential's quench.", "known_error": "It was 4% from the measured density (root mean square) in 45 oxide glasses and dense films.", "g_per_cm3": 3.81}, "thermal_conductivity": {"method": "Calculated by the harmonic theory of Allen and Feldman, in r²SCAN+rVV10 without spin, by our plane-wave PAW DFT code. That relaxed each cell's atoms again at its volume, to 0.003 eV/Å, and found its force constants by perturbation theory, at 500 eV and Γ. They were interpolated to 4×4×4 wavevectors, with the long-ranged forces of the Born charges. A mode's diffusivity sums its couplings to the others by the heat flux, and we gave that sum's delta function a Gaussian's standard deviation of 1.3 to 1.4 meV, which is four spacings of the lower half of the modes. The modes have Bose–Einstein statistics, and the structure is frozen at every temperature. Anharmonicity, the long free paths of sound waves, any electrons' heat and a film's interfaces are left out.", "known_error": "It usually reads low, and it failed its check on films. For about 55 bulk oxide glasses at room temperature, it gave a median 0.8 of the measured value, and 0.65 to 1.1 for eight in ten. About a quarter of those were measured as diffusivities, which we multiplied by our own heat capacities. For 19 oxide and nitride films the median was 0.8 too, but that range was 0.5 to 1.6, and it predicted the changes between one laboratory's films no better than assuming none. In–Zn and In–Ga–Zn oxides read 0.45 to 0.75, and no oxide of Hf or Zr could be checked. Other temperatures are nearly unchecked, and the cold values can be much lower still, as Si₃N₄'s was at 100 K.", "numerical_tests": "In tests on three to fourteen oxide cells each, other k-points, a higher cutoff or HSE06 moved the value at 300 K by under 2%. Twice the atoms moved Al₂O₃'s by 2%, and SiO₂'s by −1 ± 8%. VASP's force constants, with our own sum, agreed within 3% in two cells.", "at_300_k_w_per_m_k": 0.869, "its_standard_error_over_the_cells": 0.004, "by_cell_at_300_k_w_per_m_k": {"1": 0.861, "2": 0.876, "3": 0.866, "4": 0.853, "5": 0.879, "6": 0.88}, "thermal_diffusivity_at_300_k_mm2_per_s": 0.398, "by_temperature_w_per_m_k": {"100 K": 0.419, "150 K": 0.593, "200 K": 0.716, "250 K": 0.805, "300 K": 0.869, "400 K": 0.953, "500 K": 1.0, "600 K": 1.03}}, "minimum_thermal_conductivity": {"method": "Cahill and Pohl's formula, for comparison, with the speeds of sound from Voigt's averages of VASP's r²SCAN+rVV10 elastic constants. For those a learned potential proposed how the ions follow a strain.", "known_error": "For about 75 oxides and nitrides, the value at 300 K was a median 1.0 times the measured one, and 0.7 to 1.6 for eight in ten. Such cells' Young's moduli average about a fifth under the measured ones, so the speeds are probably a tenth low.", "longitudinal_and_transverse_speeds_km_per_s": [6.44, 3.56], "at_300_k_w_per_m_k": 1.2, "at_high_temperature_w_per_m_k": 1.4}, "thermodynamics": {"method": "Our harmonic sums over the same r²SCAN+rVV10 modes of our DFT code, at constant volume.", "known_error": "They weren't checked against measurements. They leave out anharmonicity, expansion, the glass transition and the configurational entropy.", "heat_capacity_j_per_g_k": {"100 K": 0.208, "150 K": 0.33, "200 K": 0.429, "250 K": 0.509, "300 K": 0.573, "400 K": 0.662, "500 K": 0.718, "600 K": 0.754}, "vibrational_entropy_at_300_k_j_per_k_and_mole_of_atoms": 15.9, "zero_point_energy_mev_per_atom": 86.8}, "vibrations": {"method": "Our sums over the same harmonic r²SCAN+rVV10 modes and Allen–Feldman diffusivities of our DFT code, with the cells pooled. A participation ratio is 1 where all atoms share a mode's energy equally.", "known_error": "They weren't checked against measurements. In four cells of various glasses, VASP's wavenumbers agreed within about 5 cm⁻¹ (root mean square). So small a cell describes the lowest band poorly, and overstates a localised mode's participation ratio.", "columns": ["per cent of the modes", "their mean diffusivity in mm²/s", "per cent of the conductivity at 300 K", "their mean participation ratio at Γ", "per cent of the infrared intensity at Γ, by the Born charges of every cell"], "by_wavenumber_per_cm": {"0 to 100": [5.4, 0.783, 15.6, 0.2, 0.8], "100 to 200": [14.9, 0.527, 28.2, 0.32, 4.2], "200 to 300": [15.0, 0.41, 20.6, 0.44, 7.5], "300 to 400": [13.6, 0.346, 14.1, 0.43, 8.7], "400 to 500": [12.1, 0.317, 10.0, 0.4, 11.9], "500 to 600": [9.6, 0.268, 5.7, 0.34, 9.6], "600 to 700": [6.4, 0.205, 2.3, 0.25, 8.2], "700 to 800": [5.5, 0.145, 1.2, 0.16, 9.1], "800 to 900": [6.2, 0.143, 1.0, 0.14, 16.4], "900 to 1000": [6.5, 0.173, 0.9, 0.14, 13.5], "1000 to 1100": [3.6, 0.17, 0.4, 0.08, 7.1], "1100 to 1200": [1.0, 0.076, 0.0, 0.03, 2.5], "1200 to 1300": [0.2, 0.037, 0.0, 0.02, 0.6]}}, "dielectric_response": {"method": "Perturbation theory in r²SCAN+rVV10 by our DFT code, on a shifted 2×2×2 mesh, with the ions' part from the harmonic modes at Γ. One soft mode can dominate that part in a cell, so these are medians over every cell.", "known_error": "These weren't themselves checked against measurements. In 356 oxide cells both constants were a median 2% above those of a method in VASP, whose static constant erred by about 25% against measured oxides. That one was 1.6 to 1.8 times too high for five of nine films with much La or Zr, and only 0.4 to 0.6 of the four highest measured constants, those of Nb₂O₅, SrTa₂O₆, LaLuO₃ and a bismuth borate.", "electronic_dielectric_constant": 3.35, "static_dielectric_constant": 11.4, "mean_born_charges_e": {"Al": 2.74, "N": -2.34, "O": -2.04, "Si": 3.14, "Y": 3.68}}, "run_times": ["r²SCAN+rVV10 relaxation, perturbation theory with a field and Allen–Feldman sums in our DFT code, 6 runs (99 to 102 atoms): 409 to 479 s each on 16 vCPUs (AMD EPYC)."]}